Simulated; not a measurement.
{"formula": "VNi12Ge3", "space_group": "P4/mmm", "property": "electric field gradients and quadrupole couplings", "method": {"name": "r²SCAN", "program": "our DFT code", "known_error": "In our tests on 74 crystals, 83 quadrupole couplings of various elements lay typically 10% from the measured ones, and within 25% four times in five, though small ones can be far off."}, "notes": ["The gradients are for atoms at rest. Vzz is the tensor's principal value of largest size. A coupling is the size of eQVzz/h, for the isotope's tabulated quadrupole moment Q (Stone, IAEA, INDC(NDS)-0833, 2021). A site's number counts its element's sites in the structure's order."], "caution": "Some of these results are doubtful; see the notes after them.", "values": {"sites": {"V": {"Vzz_1e21_V_per_m2": 1.63, "asymmetry": 0.0, "Vzz_axis": "along c", "isotope": "51V", "quadrupole_coupling_size_MHz": 2.05, "highest_NQR_line_MHz": 0.438}, "Ni1": {"Vzz_1e21_V_per_m2": -4.22, "asymmetry": 0.0, "isotope": "61Ni", "quadrupole_coupling_size_MHz": 16.5, "highest_NQR_line_MHz": 8.26}, "Ni2": {"Vzz_1e21_V_per_m2": -5.3, "asymmetry": 0.0, "isotope": "61Ni", "quadrupole_coupling_size_MHz": 20.8, "highest_NQR_line_MHz": 10.4}, "Ni3": {"Vzz_1e21_V_per_m2": -4.72, "asymmetry": 0.0, "isotope": "61Ni", "quadrupole_coupling_size_MHz": 18.5, "highest_NQR_line_MHz": 9.23}, "Ni4": {"Vzz_1e21_V_per_m2": -4.66, "asymmetry": 0.34, "isotope": "61Ni", "quadrupole_coupling_size_MHz": 18.2, "highest_NQR_line_MHz": 9.3}, "Ni5": {"Vzz_1e21_V_per_m2": -5.15, "asymmetry": 0.05, "isotope": "61Ni", "quadrupole_coupling_size_MHz": 20.2, "highest_NQR_line_MHz": 10.1}, "Ge1": {"Vzz_1e21_V_per_m2": 0.16, "asymmetry": 0.0, "isotope": "73Ge", "quadrupole_coupling_size_MHz": 0.762, "highest_NQR_line_MHz": 0.127}, "Ge2": {"Vzz_1e21_V_per_m2": 0.86, "asymmetry": 0.0, "isotope": "73Ge", "quadrupole_coupling_size_MHz": 4.08, "highest_NQR_line_MHz": 0.681}}}, "structure": {"cell": {"a": 3.53, "c": 14.098}, "sites": [["V", "1a", 0, 0, 0], ["Ni", "1c", 0.5, 0.5, 0], ["Ni", "1d", 0.5, 0.5, 0.5], ["Ni", "2h", 0.5, 0.5, 0.2482], ["Ni", "4i", 0, 0.5, 0.1217], ["Ni", "4i", 0, 0.5, 0.3743], ["Ge", "1b", 0, 0, 0.5], ["Ge", "2g", 0, 0, 0.2513]], "relaxed_in": "r²SCAN", "starting_structure": "a calculated one from the Alexandria database"}, "ground_state": {"method": "r²SCAN", "program": "our DFT code", "energy_above_hull_meV_per_atom": 1, "magnetic_order": "none"}, "notes_on_the_results": {"notes": ["By Löwdin's projections, V's d orbitals hold 3.93 electrons, and dxy + dx²−y² − (dxz + dyz)/2 − dz² is +0.10, with z along the axis of Vzz. These counts move charge from anions to cations, so they compare only between sites with like neighbours, and to about 0.03 electron. A positive imbalance makes Vzz more positive, but uneven p orbitals, which aren't counted, often outweigh it.", "The gradient at Ni1, Ni2, Ni3, Ni4 and Ni5 is less sure than the known error says. In our repeats of gradients over 0.3 × 10²¹ V/m² that passed our other checks, our DFT code's and VASP's sizes differed by over a quarter at 17 of 48 sites of Ni and 12 of 44 of Ir, against 4% of all others.", "At Ni1, Ni2, Ni3, Ni4, Ni5, Ge1 and Ge2, a coarser mesh of k-points may change the gradient by up to a quarter, or by 0.04 × 10²¹ V/m² where it is small."]}, "run_times": {"this_property": ["Our DFT code, r²SCAN single point with electric field gradients (16 atoms, 1,014 k-points): 15 s on 16 vCPUs (AMD EPYC).", "Our DFT code, r²SCAN single point with electric field gradients (16 atoms, 512 k-points): 66 s on 4 vCPUs (Intel Xeon).", "Our DFT code, r²SCAN single point (16 atoms, 1,176 k-points): 21 s on 16 vCPUs (AMD EPYC).", "Together these used 14 vCPU-minutes."]}}